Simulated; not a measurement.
{"compound": "Be2(C6H14NO)4", "formula": "C24H56Be2N4O4", "g_per_mol": 482.8, "ligands_with_charges_guessed_from_their_bond_lengths": {"C6H14NO": "CC(C)N([O-])C(C)C, bound 2 by 1 O, 1 by 1 O to 2 metal atoms, 1 by 1 N and 1 O to 2 metal atoms"}, "crystal": "The start is a measured structure (at 110 K, Berger et al., 2012, doi:10.1107/S1600536812045655; COD 2237062). As it's used here, it's in P-1 and is made of molecules, with 2 C24H56Be2N4O4 in a primitive cell.", "method": "Plane-wave PAW DFT in VASP 6.6.1, at 520 eV, without spin–orbit coupling. rev-vdW-DF2 relaxed the crystal, with its cell and in its starting symmetry unless a mode at Γ proved clearly unstable, and the free molecule. r²SCAN-D4, r²SCAN+rVV10 and, in all but the dearest crystals, PBE0-D4 are single points on those structures. The compound is taken to stay this crystal and to evaporate whole: melting, other crystal forms, the loss of a ligand and decomposition weren't calculated, so a value doesn't show that it can be sublimed. Each molecule is in a cube that keeps it over 9 Å from its images, with a dipole correction. The crystal's k-mesh is 2×2×2 for its energies, in a primitive cell of 8.1×13.2×14.1 Å, and repeats over at least 10.5 Å for its relaxation. PBE0's exact exchange is cut off at 7 Å in both phases. No other size of molecule was tried in the vapour. Its vibrations weren't calculated, so it has no vapour pressure, and the crystal's stability is untested.", "known_errors": ["In a check against measurements, rev-vdW-DF2 met our marks for enthalpies and temperatures, but missed our mark for changes between like compounds. They're mostly halides, carbonyls, cyclopentadienyls and β-diketonates, with no amide or alkoxide. Some vibrations, single points and gases' shapes were redone after its first scores.", "On 69 measured crystals the enthalpy's mean error was 13% in rev-vdW-DF2, 13% in r²SCAN-D4, 19% in r²SCAN+rVV10 and 11% in PBE0-D4, with biases of +8%, +3%, +17% and +3%. Part of that is the measurements', as two of one compound differ by 13% on average, in the 39 that have several. In rev-vdW-DF2 the change between 92 like pairs was off by 14 kJ/mol (81% of its mean size), with the right sign in 40 of the 53 changes of 10 kJ/mol or more.", "On 29, the kelvins at which a measured pressure is reached were off by 8%, 12%, 8% and 12%, in that order of methods, and the pressures by a mean 1.0, 1.6, 1.0 and 1.7 powers of ten. For the 16 metal-organics, hypothetical packings included, log10 of the calculated pressure over the measured one averaged +1.2, +1.9, +0.1 and +2.4, and 9 M(acac)3's entropies of sublimation were 12 to 20% too high, which r²SCAN+rVV10's high enthalpies offset.", "Hypothetical packings were off by 24% in 25 enthalpies and 15% in 6 temperatures, in rev-vdW-DF2. The worst temperature, ZrBr4's, was off by -44%.", "A second DFT program, our DFT code, repeated 44 early crystals' static energies on the same structures. It differed by a mean 1.5% in r²SCAN+rVV10, but was always lower in rev-vdW-DF2: by 4 to 7% for compounds with carbon, and by up to 18% for halides.", "In small crystals, 680 eV (six tested) or finer grids (five) moved the static energies by 0.6% at most. Another 3 Å on the least vacuum and the mesh's least repeat (eleven) moved them by up to 0.3%, or 2% in SbI3. A larger cell for the vibrations moved six crystals' entropies by up to 1.6%, and their lowest optical modes by up to 7%, but in 39 whose first cell had forces of over 0.04 eV/Å it moved the entropy by up to 6%, and in 17 of those a low mode by 10 to 58%. ", "For a random 30 early molecules of over 35 atoms, a longer search of the gas's shapes, from another seed, gained at most 0.6 kJ/mol (0.3% of the static energy). "], "spin": {"net_unpaired_electrons": "0", "about": "No other spin of the crystal's own molecule was calculated. The monomer's spin was chosen separately."}, "sublimation": [{"change": "Be2(C6H14NO)4, crystal → Be2(C6H14NO)4, gas", "static_energy_kJ_per_mol": {"rev-vdW-DF2": 170.3, "r²SCAN-D4": 142.5, "r²SCAN+rVV10": 171.3, "PBE0-D4": 131.2, "range": "40.1 kJ/mol, 26% of their mean size"}, "enthalpy_at_298_K_kJ_per_mol_guessed_as_2RT_less": {"rev-vdW-DF2": 165.4, "r²SCAN-D4": 137.6, "r²SCAN+rVV10": 166.4, "PBE0-D4": 126.2, "range": "40.2 kJ/mol, 27% of their mean size"}}, {"change": "1/2 Be2(C6H14NO)4, crystal → BeC12H28N2O2 (the monomer), gas", "static_energy_kJ_per_mol": {"rev-vdW-DF2": 155.3, "r²SCAN-D4": 142.1, "r²SCAN+rVV10": 158.3, "PBE0-D4": 134.9, "range": "23.4 kJ/mol, 16% of their mean size"}, "enthalpy_at_298_K_kJ_per_mol_guessed_as_2RT_less": {"rev-vdW-DF2": 150.4, "r²SCAN-D4": 137.2, "r²SCAN+rVV10": 153.4, "PBE0-D4": 129.9, "range": "23.5 kJ/mol, 16% of their mean size"}}], "parts_of_the_first_static_energy_kJ_per_mol": {"parting_the_rigid_molecules_in_rev-vdW-DF2": 176.5, "their_relaxing_in_the_gas_in_rev-vdW-DF2": -6.1, "the_D4_term_of_r²SCAN-D4": 102.7, "the_D4_term_of_PBE0-D4": 158.9}, "in_rev-vdW-DF2": {"mean_bonds_Å": {"measured": {"Be–O": 1.527, "Be–N": 1.741}, "relaxed_crystal": {"Be–O": 1.542, "Be–N": 1.75}, "gas": {"Be–O": 1.54, "Be–N": 1.755}}, "crystal": {"density_g_per_cm3": 1.11, "short_contacts_between_molecules_Å": {"H···H": 2.09, "C···H": 2.68, "N···H": 2.89}, "space_group": "P-1", "hall_symbol": "-P 1", "cell_Å_and_degrees": [8.107, 13.232, 14.105, 99.667, 95.745, 102.116], "fractional_sites": "O 0.0340 0.0709 0.8268; O 0.3137 0.3967 0.6523; O 0.0453 0.1123 0.6423; O 0.1969 0.2583 0.7831; N 0.9555 0.9608 0.7833; N 0.3817 0.5026 0.7088; N 0.2833 0.3193 0.8797; N 0.1240 0.1968 0.5964; C 0.7299 0.9695 0.8957; C 0.6893 0.0081 0.7269; C 0.2328 0.9231 0.8320; C 0.9671 0.7794 0.8001; C 0.1248 0.5497 0.6370; C 0.3896 0.6883 0.7028; C 0.6264 0.4485 0.7864; C 0.6502 0.5104 0.6279; C 0.1057 0.4481 0.8722; C 0.0003 0.2909 0.9482; C 0.4924 0.2078 0.8786; C 0.4347 0.3042 0.0345; C 0.3853 0.1279 0.5958; C 0.3090 0.2242 0.4652; C 0.8684 0.2713 0.6076; C 0.8755 0.1384 0.4599; C 0.7711 0.9451 0.7916; C 0.0425 0.8971 0.8391; C 0.3191 0.5739 0.6509; C 0.5703 0.5203 0.7220; C 0.1568 0.3678 0.9282; C 0.3552 0.2463 0.9317; C 0.2395 0.1510 0.5322; C 0.9818 0.2282 0.5386; Be 0.0852 0.1383 0.7539; Be 0.2309 0.3025 0.6890; H 0.7756 0.9193 0.9424; H 0.5910 0.9573 0.8949; H 0.7897 0.0522 0.9290; H 0.7238 0.0928 0.7594; H 0.5493 0.9820 0.7183; H 0.7317 0.9980 0.6548; H 0.2544 0.9087 0.7553; H 0.2962 0.8726 0.8705; H 0.2918 0.0056 0.8648; H 0.8350 0.7537 0.8140; H 0.9698 0.7600 0.7212; H 0.0438 0.7329 0.8355; H 0.0696 0.4696 0.5957; H 0.0795 0.6053 0.5964; H 0.0777 0.5582 0.7079; H 0.3600 0.6989 0.7779; H 0.3289 0.7403 0.6651; H 0.5280 0.7148 0.7048; H 0.5541 0.4462 0.8483; H 0.7637 0.4761 0.8131; H 0.6050 0.3671 0.7452; H 0.5996 0.4310 0.5835; H 0.7891 0.5223 0.6450; H 0.6258 0.5682 0.5838; H 0.2174 0.4953 0.8485; H 0.0434 0.5005 0.9180; H 0.0131 0.4084 0.8073; H 0.0340 0.2319 0.9883; H 0.9196 0.2479 0.8799; H 0.9224 0.3350 0.9910; H 0.4434 0.1669 0.8035; H 0.5419 0.1518 0.9167; H 0.5994 0.2742 0.8774; H 0.5231 0.3797 0.0336; H 0.5077 0.2545 0.0677; H 0.3391 0.3199 0.0817; H 0.4636 0.0881 0.5495; H 0.3377 0.0761 0.6452; H 0.4699 0.2015 0.6385; H 0.2106 0.2285 0.4074; H 0.4078 0.1929 0.4298; H 0.3665 0.3041 0.5071; H 0.8003 0.2086 0.6413; H 0.7736 0.3022 0.5666; H 0.9409 0.3368 0.6653; H 0.9476 0.1070 0.4043; H 0.7732 0.1670 0.4230; H 0.8154 0.0736 0.4937; H 0.7172 0.8609 0.7607; H 0.0276 0.9163 0.9172; H 0.3601 0.5623 0.5777; H 0.6150 0.6019 0.7630; H 0.2316 0.4122 0.9981; H 0.2535 0.1772 0.9357; H 0.1598 0.0764 0.4888; H 0.0484 0.2930 0.5063"}, "gas": {"Be2(C6H14NO)4": {"search": "The learned potential OrbMol-v2 relaxed 40 shaken starts, with any groups turned, and no other isomer tried. DFT relaxed the shape that it has in the crystal's start, and the potential's lowest. They ended within 0.3 kJ/mol.", "ligand_atoms_at_bonding_distance": "Be has 3 O; Be has 1 N and 2 O", "dipole_D": 1.91, "structure_Å": "O 2.106 1.525 1.047; O -2.031 -1.486 -0.977; O -0.579 1.799 0.537; O 0.497 -0.421 -0.036; N 2.036 2.890 1.563; N -1.791 -2.763 -1.629; N 1.393 -1.606 -0.035; N -1.662 1.023 -0.025; C 4.364 3.255 0.620; C 2.276 3.813 -0.695; C 1.406 2.027 3.760; C 2.595 4.222 3.569; C -2.156 -1.650 -3.798; C -2.572 -4.105 -3.552; C -1.227 -3.798 0.533; C -3.634 -3.819 -0.214; C 1.342 -1.623 -2.499; C 3.221 -0.384 -1.347; C 1.195 -1.771 2.418; C 3.171 -2.732 1.236; C -2.238 0.164 2.225; C -4.063 0.455 0.515; C -0.978 1.768 -2.289; C -2.608 3.166 -0.986; C 2.903 3.716 0.695; C 2.452 2.819 2.974; C -2.632 -2.748 -2.847; C -2.168 -3.830 -0.667; C 2.228 -1.547 -1.259; C 2.152 -1.588 1.240; C -2.733 0.992 1.044; C -2.117 1.749 -1.273; Be 0.766 1.055 0.562; Be -1.013 -0.560 -0.420; H 4.857 3.281 1.604; H 4.935 3.909 -0.058; H 4.415 2.226 0.237; H 2.347 2.850 -1.224; H 2.798 4.570 -1.300; H 1.214 4.092 -0.613; H 0.422 2.517 3.673; H 1.685 1.977 4.824; H 1.323 1.001 3.381; H 3.461 4.769 3.171; H 1.685 4.813 3.371; H 2.723 4.146 4.658; H -2.198 -0.666 -3.316; H -2.803 -1.625 -4.688; H -1.122 -1.840 -4.126; H -1.524 -4.413 -3.698; H -3.044 -4.022 -4.542; H -3.096 -4.899 -3.002; H -0.185 -3.670 0.207; H -1.320 -4.729 1.113; H -1.476 -2.961 1.204; H -3.872 -2.867 0.284; H -3.805 -4.633 0.507; H -4.338 -3.959 -1.047; H 0.522 -2.344 -2.353; H 1.943 -1.924 -3.371; H 0.905 -0.639 -2.731; H 3.908 -0.343 -0.489; H 2.696 0.581 -1.395; H 3.823 -0.488 -2.264; H 0.399 -1.015 2.425; H 1.754 -1.675 3.361; H 0.726 -2.766 2.388; H 2.683 -3.685 0.974; H 3.592 -2.832 2.247; H 4.007 -2.560 0.544; H -2.977 0.210 3.039; H -1.285 0.551 2.608; H -2.122 -0.898 1.946; H -4.546 1.139 -0.197; H -4.751 0.324 1.364; H -3.918 -0.520 0.025; H -0.149 2.397 -1.935; H -1.345 2.177 -3.242; H -0.594 0.757 -2.495; H -3.526 3.188 -0.383; H -2.826 3.670 -1.940; H -1.826 3.733 -0.461; H 2.864 4.725 1.139; H 3.426 2.284 3.055; H -3.685 -2.523 -2.569; H -1.967 -4.766 -1.215; H 2.790 -2.495 -1.206; H 2.684 -0.623 1.359; H -2.841 2.039 1.375; H -2.933 1.125 -1.673"}, "BeC12H28N2O2 (the monomer)": {"search": "The learned potential OrbMol-v2 relaxed 40 shaken starts, with its groups turned and its ligands swung about the metal. DFT relaxed the shape that it has in the crystal's start, and the potential's lowest. The second ended lower, by 26.2 kJ/mol.", "net_unpaired_electrons": 0, "ligand_atoms_at_bonding_distance": "Be has 2 N and 2 O", "dipole_D": 3.12, "structure_Å": "O 0.864 0.036 1.641; O -0.755 -1.692 -0.092; N -0.126 1.049 1.223; N 0.132 -1.141 -1.137; C 1.313 2.956 1.999; C 1.574 2.001 -0.314; C -1.819 -0.091 2.622; C -2.162 2.292 1.906; C 1.989 -2.488 -0.209; C 2.116 -1.599 -2.554; C -1.727 0.331 -1.867; C -1.383 -1.892 -2.995; C 0.596 2.294 0.821; C -1.131 1.236 2.311; C 1.190 -2.142 -1.464; C -0.700 -0.711 -2.302; Be 0.032 -0.491 0.459; H 0.616 3.337 2.760; H 1.910 3.807 1.640; H 1.988 2.229 2.473; H 2.384 1.347 0.037; H 2.012 2.946 -0.670; H 1.075 1.511 -1.163; H -2.379 -0.460 1.747; H -2.528 0.053 3.451; H -1.090 -0.856 2.918; H -1.740 3.304 1.843; H -2.613 2.037 0.934; H -2.966 2.315 2.656; H 2.739 -3.254 -0.457; H 1.336 -2.883 0.579; H 2.515 -1.602 0.181; H 1.621 -1.500 -3.531; H 2.965 -2.286 -2.682; H 2.520 -0.615 -2.263; H -2.466 -0.117 -1.187; H -2.253 0.716 -2.754; H -1.252 1.179 -1.354; H -0.666 -2.576 -3.472; H -2.061 -1.521 -3.778; H -1.973 -2.458 -2.260; H -0.187 2.968 0.432; H -0.587 1.567 3.216; H 0.685 -3.059 -1.820; H 0.006 -0.225 -2.997"}}}, "run_times": ["r²SCAN single point on a molecule, to choose its spin, in VASP (90 atoms): 51 s on 32 vCPUs (Intel Xeon).", "rev-vdW-DF2 relaxation of a crystal and its cell in VASP (180 atoms): 1,017 s on 16 vCPUs (Intel Xeon).", "single points on a crystal, up to r²SCAN+rVV10, in VASP (180 atoms): 1,055 s on 16 vCPUs (Intel Xeon).", "single points on a crystal, up to PBE0, in VASP (180 atoms): 8,727 s on 32 vCPUs (Intel Xeon).", "rev-vdW-DF2 single point on a molecule in its crystal's shape, in VASP (90 atoms): 188 s on 32 vCPUs (AMD EPYC).", "a search of a molecule's shapes, with the learned potential OrbMol-v2, 3 runs (45 to 90 atoms): 84 to 232 s each on 8 vCPUs (Intel Xeon).", "rev-vdW-DF2 relaxation of a molecule in VASP, 2 runs (90 atoms): 693 to 889 s each on 32 vCPUs (AMD EPYC).", "single points on a molecule, up to r²SCAN+rVV10, in VASP (90 atoms): 588 s on 32 vCPUs (AMD EPYC).", "single points on a molecule, up to PBE0, in VASP (90 atoms): 864 s on 32 vCPUs (Intel Xeon).", "r²SCAN single point on a molecule, to choose its spin, in VASP (45 atoms): 56 s on 16 vCPUs (Intel Xeon).", "rev-vdW-DF2 relaxation of a molecule in VASP, 2 runs (45 atoms): 372 to 971 s each on 16 vCPUs (AMD EPYC, Intel Xeon).", "single points on a molecule, up to r²SCAN+rVV10, in VASP (45 atoms): 294 s on 16 vCPUs (AMD EPYC).", "single points on a molecule, up to PBE0, in VASP (45 atoms): 389 s on 16 vCPUs (AMD EPYC)."]}